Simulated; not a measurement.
{"formula": "BaSrY4Cu2O10", "space_group": "Pmc2_1", "property": "band gap", "method": {"name": "HSE06, without phonons or spin–orbit coupling", "program": "dft", "known_error": "In our tests on nine magnetic oxides of copper, HSE06's gap was always wider than the measured one, by 1.4 eV on average."}, "notes": ["Whether the gap is direct is judged in the zone of the magnetic cell, which is twice as large as the crystal's primitive cell and folds its bands.", "Excitations within a partly filled d shell can absorb light far below this gap.", "The remaining notes are on the crystal's structure and ground state.", "r²SCAN can choose the wrong magnetic order, or give one to a crystal that really has none."], "values": {"band_gap_eV": 3.82, "gap_type": "direct", "least_direct_gap_eV": 3.82, "sizes_of_the_largest_moments_within_atomic_spheres_μB": {"Cu": 0.71}}, "structure": {"cell": {"a": 5.632, "b": 7.13, "c": 12.071}, "sites": [["Ba", "2a", 0, 0.1826, 0.0001], ["Sr", "2b", 0.5, 0.3296, 0.185], ["Y", "2a", 0, 0.3551, 0.6682], ["Y", "2a", 0, 0.3635, 0.3812], ["Y", "2b", 0.5, 0.1346, 0.8062], ["Y", "2b", 0.5, 0.1455, 0.5205], ["Cu", "2a", 0, 0.0334, 0.2544], ["Cu", "2b", 0.5, 0.4687, 0.9321], ["O", "2a", 0, 0.328, 0.193], ["O", "2b", 0.5, 0.1736, 0.9985], ["O", "4c", 0.2424, 0.0863, 0.6618], ["O", "4c", 0.2471, 0.1054, 0.3658], ["O", "4c", 0.2582, 0.4007, 0.8189], ["O", "4c", 0.2583, 0.4174, 0.5277]], "relaxed_in": "r²SCAN", "starting_structure": "a calculated one from the Materials Project"}, "ground_state": {"method": "r²SCAN", "program": "dft", "energy_above_hull_meV_per_atom": 21, "band_gap_eV": 1.63, "magnetic_order": "antiferromagnetic"}, "run_times": {"this_property": ["HSE06 single point with band energies (72 atoms, 4 k-points, bands at 6 k-points, spin-polarised): 2.3 min on 32 vCPUs (AMD EPYC)."]}}